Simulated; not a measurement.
{"formula": "V5O12", "space_group": "P1", "property": "magnetic ordering temperature, exchange couplings and magnons", "method": {"name": "r²SCAN+U (U = 1 eV on V) fit to collinear orders' energies, with a classical Monte Carlo", "program": "The DFT code and UppASD 6.0.2", "known_error": "On oxides and fluorides with a U it was mostly too low, and came within a quarter of the measured ordering temperature for 7 of 9 in our first test but only 1 of 11 in a second, where it gave 0.1 to 2 times the measured one, and it was far too high for a ferromagnetic iodide."}, "notes": ["These values belong to the calculated collinear order, which may well not be the real one, and another order would have others.", "The couplings are from the energies of collinear orders, with the relaxed crystal held. 14 runs were made, in cells of up to 34 atoms. The k-meshes have 24 to 36 points.", "The Curie–Weiss temperature is much rougher than an ordering temperature, and can have the wrong sign where couplings compete.", "A coupling's neighbours are the number of such pairs that an atom of its first site has, on average.", "With the same couplings, quantum spins S would have mean-field and Curie–Weiss temperatures (S + 1)/S times as large as these classical ones.", "With a U the couplings and magnons may still be too strong. Classical spins order too low, which can hide that in the temperature.", "An element's sites are numbered as they come in the structure.", "The remaining notes are on the crystal's structure and ground state.", "r²SCAN+U can choose the wrong magnetic order, or give one to a crystal that really has none.", "A U can give moments to a compound with one d electron that really has none, as it does the metal SrVO₃, and VO₂, whose ions really pair."], "caution": "The crystal's structure or ground state is in some doubt; see the notes after the results.", "values": {"curie_temperature_K": 9.2, "mean_field_temperature_K": 14, "curie_weiss_temperature_K": 14, "model_keeps_the_order": true, "magnon_bandwidth_meV": 11, "spin_wave_stiffness_meV_Å2": 34, "exchange_stiffness_pJ_per_m": 0.07, "mean_spins_with_what_they_induce_μB": {"V4": 1.0}, "chief_couplings": [{"pair": "V4–V4", "distance_Å": 4.88, "neighbours": 2, "J_meV": 0.99}, {"pair": "V4–V4", "distance_Å": 5.25, "neighbours": 2, "J_meV": 0.3}, {"pair": "V4–V4", "distance_Å": 7.09, "neighbours": 2, "J_meV": 0.27}, {"pair": "V4–V4", "distance_Å": 7.34, "neighbours": 2, "J_meV": 0.13}, {"pair": "V4–V4", "distance_Å": 8.81, "neighbours": 2, "J_meV": 0.08}]}, "structure": {"cell": {"a": 4.881, "b": 5.249, "c": 7.34, "alpha": 97.12, "beta": 90.06, "gamma": 91.31}, "sites": [["V", "1a", 0, 0, 0], ["V", "1a", 0.0229, 0.4287, 0.2923], ["V", "1a", 0.479, 0.9026, 0.7592], ["V", "1a", 0.5374, 0.8991, 0.293], ["V", "1a", 0.9678, 0.4048, 0.7535], ["O", "1a", 0.106, 0.3676, 0.5431], ["O", "1a", 0.1688, 0.7081, 0.8604], ["O", "1a", 0.1849, 0.0233, 0.1988], ["O", "1a", 0.3008, 0.1649, 0.8542], ["O", "1a", 0.3223, 0.5507, 0.2442], ["O", "1a", 0.3928, 0.8805, 0.5426], ["O", "1a", 0.6821, 0.8615, 0.037], ["O", "1a", 0.6824, 0.5531, 0.7288], ["O", "1a", 0.6885, 0.1776, 0.3459], ["O", "1a", 0.8132, 0.0619, 0.7523], ["O", "1a", 0.831, 0.6831, 0.3445], ["O", "1a", 0.9073, 0.3363, 0.046]], "relaxed_in": "r²SCAN+U (U = 1 eV on V)", "starting_structure": "a calculated one from the Alexandria database"}, "ground_state": {"method": "r²SCAN+U", "program": "dft", "energy_above_hull_meV_per_atom": 67, "magnetic_order": "ferromagnetic", "kind_of_order_is_decided_in_this_method": false}, "notes_on_the_results": {"notes": ["They are fitted to E = −Σ J e·e over pairs of unit vectors, so a positive J favours parallel spins. There are 6 couplings, out to 8.8 Å, which take in those of longer bonds. Of the couplings, 1 is too small to tell from none, and taken as none. The fit has no separate term for 2 bonds within that reach, the shortest at 7.25 Å, so their couplings are either missing or taken in by others. The fit misses the energies by 0.04 meV per spin, where those energies span 2.9 meV per spin. So large a misfit could hide weak couplings that matter, so the results are rough.", "All of one atom's couplings add up to: V4 +3.55 meV.", "In the model this order is stable against every small turn, so no spiral, canting or other order lies lower.", "The magnons are from linear spin-wave theory without anisotropy. Their stiffness is the geometric mean of three principal values that run from 19 to 68 meV Å².", "The remaining notes are on the crystal's structure and ground state.", "Another structure of this formula, one from the Materials Project in space group P2_1/c, lies 39 meV per atom below the crystal.", "The magnetic order is undecided, since the lowest states are too close to rank with confidence.", "The gap depends on the order: in r²SCAN+U and on the same k-points, another state, with opposed spins and no net moment, has a gap that is 0.10 eV wider."]}, "run_times": {"this_property": ["r²SCAN+U single point, 14 runs (34 atoms, spin-polarised): from 20 s (24 k-points) to 35 s (36 k-points) on 16 vCPUs (AMD EPYC), summing to 6.5 min.", "UppASD, classical Heisenberg Monte Carlo temperature scan with the model's ground state and spin waves (1 spin and 5 couplings per cell, supercells of some thousands of spins): 21 s on 16 vCPUs (AMD EPYC).", "Together these used 1.8 vCPU-hours."]}}